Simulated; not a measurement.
{"formula": "MgTiZn4", "space_group": "Pmmm", "property": "Bader charges", "method": {"name": "r²SCAN, with Bader's analysis of the density", "program": "our DFT code", "known_error": "In our tests on over 100 crystals, our DFT code's and VASP's mean charges of an element differed by 0.01 e in the median, and by about 0.3 e at most, in perchlorates, where our DFT code's match a calculation with all the electrons."}, "notes": ["Sites are numbered by element in the order of the structure's list, and are given only where an element's atoms differ by 0.05 e or more.", "A Bader charge is not an oxidation state: in a salt it's usually smaller, and in an alloy it also counts how the atoms share the space.", "Our own script averages the atoms' charges, and gives any maximum of the density on a bond between two like atoms of a non-metal or metalloid to those atoms.", "Electrons between the atoms, as in an electride, count as an atom's unless the density has a maximum there.", "The remaining notes are on the crystal's structure and ground state.", "r²SCAN can give a metal moments that are too large, or that the real one lacks, and can choose the wrong order."], "values": {"mean_charges_e": {"Mg": 1.57, "Ti": 1.17, "Zn": -0.68}, "charges_of_unlike_sites_e": {"Zn1": -0.6, "Zn2": -0.76}, "mean_basin_volumes_Å3": {"Mg": 6.1, "Ti": 12.1, "Zn": 18.8}}, "structure": {"cell": {"a": 2.908, "b": 4.291, "c": 7.486}, "sites": [["Mg", "1a", 0, 0, 0], ["Ti", "1g", 0, 0.5, 0.5], ["Zn", "2s", 0.5, 0, 0.3377], ["Zn", "2t", 0.5, 0.5, 0.1699]], "relaxed_in": "r²SCAN", "starting_structure": "a calculated one from the Alexandria database"}, "ground_state": {"method": "r²SCAN", "program": "our DFT code", "energy_above_hull_meV_per_atom": 50, "magnetic_order": "antiferromagnetic"}, "run_times": {"this_property": ["Our DFT code, r²SCAN single point with Bader charges (12 atoms, 480 k-points, spin-polarised): 33 s on 16 vCPUs (AMD EPYC)."]}}